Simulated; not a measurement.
{"material": "amorphous Si₆₁Al₁₅Mg₁₃B₁₁ oxynitride with 46% N", "nominal_atomic_percent": {"Al": 6.21, "B": 4.56, "Mg": 5.38, "N": 26.95, "O": 31.64, "Si": 25.26}, "how_its_cells_were_made": "The learned potential PET-MAD-S 1.6 cooled 6 melts of about 99 atoms (starting temperature 4100 to 4300 K) at 110 to 120 K/ps, with its pressure corrected to DFT's, to 45% of their starting temperature, and then to 300 K in a few ps. VASP, in r²SCAN+rVV10 without spin, then relaxed each glass's atoms and volume at 0 K. Springs kept the hot anions from pairing. So fast a quench leaves more disorder than a real glass has, and the composition may really crystallise or unmix.", "cell": "Number 6 of 6. One cell's values scatter about the glass's.", "atoms_in_the_cell": {"Al": 6, "B": 4, "Mg": 5, "N": 26, "O": 31, "Si": 25}, "structure": {"method": "A learned potential's quench, last relaxed in r²SCAN+rVV10 by our DFT code.", "cubic_cell_side_angstrom": 10.543, "positions_angstrom": {"Al": [[2.92, 4.87, 2.42], [5.68, 2.53, 8.41], [6.87, 1.74, 5.28], [8.45, 9.61, 4.31], [1.71, 0.66, 4.65], [4.5, 10.12, 1.39]], "B": [[0.21, 1.01, 2.53], [0.11, 2.31, 0.31], [10.1, 3.1, 8.57], [9.19, 9.65, 9.11]], "Mg": [[2.94, 7.25, 8.02], [6.53, 0.39, 9.91], [0.41, 8.37, 2.46], [9.59, 5.47, 10.41], [1.75, 4.08, 9.47]], "N": [[5.37, 4.02, 0.77], [10.34, 4.51, 8.59], [4.48, 3.96, 8.63], [6.86, 0.27, 3.65], [0.45, 1.65, 5.56], [5.34, 6.36, 1.86], [2.24, 5.35, 7.91], [0.65, 1.35, 1.18], [7.64, 5.23, 0.28], [2.29, 10.44, 9.64], [8.23, 3.05, 4.94], [8.38, 6.12, 5.15], [4.25, 3.81, 3.06], [2.87, 5.17, 0.38], [1.65, 7.53, 9.52], [8.47, 0.59, 5.69], [9.34, 4.59, 2.99], [6.74, 5.11, 3.6], [9.69, 1.71, 3.14], [0.45, 6.39, 1.28], [3.31, 6.4, 3.53], [4.77, 8.95, 2.78], [8.13, 10.44, 8.63], [7.5, 2.68, 1.82], [3.21, 7.51, 6.09], [3.83, 4.61, 5.72]], "O": [[9.6, 8.62, 5.15], [3.01, 0.33, 1.73], [9.32, 2.31, 7.81], [0.85, 9.38, 0.74], [5.48, 6.71, 5.29], [7.05, 8.29, 4.17], [0.46, 2.4, 9.53], [7.08, 7.94, 0.83], [6.93, 2.57, 9.68], [10.48, 9.61, 8.61], [9.04, 8.97, 2.51], [0.85, 10.54, 3.23], [5.16, 9.57, 5.48], [3.82, 9.29, 7.79], [4.83, 9.61, 10.26], [5.53, 0.99, 1.32], [7.74, 0.03, 1.02], [2.46, 2.84, 7.22], [0.05, 6.66, 6.66], [2.65, 10.14, 5.52], [9.09, 8.81, 10.25], [2.63, 2.4, 4.69], [4.81, 1.05, 8.77], [0.19, 6.72, 3.89], [2.93, 7.74, 1.33], [9.82, 3.3, 0.78], [5.28, 6.33, 9.82], [6.82, 1.84, 7.16], [1.36, 4.36, 2.9], [0.7, 4.29, 5.93], [5.24, 2.28, 5.11]], "Si": [[1.95, 6.72, 0.42], [0.65, 5.28, 7.28], [8.26, 9.01, 1.07], [5.52, 4.72, 2.43], [6.92, 1.06, 2.09], [9.45, 1.84, 4.91], [1.82, 0.2, 0.71], [4.1, 3.28, 4.62], [6.86, 6.61, 4.51], [8.31, 1.04, 7.41], [6.96, 3.63, 0.39], [4.12, 7.4, 2.44], [9.08, 3.08, 2.28], [1.5, 2.88, 5.88], [8.23, 4.61, 4.28], [4.47, 4.89, 10.14], [0.23, 5.49, 2.75], [3.38, 4.26, 7.34], [3.87, 6.3, 5.14], [9.83, 7.05, 5.27], [6.43, 6.47, 0.5], [5.8, 9.45, 3.99], [3.9, 10.29, 9.08], [3.7, 9.1, 6.12], [1.12, 9.1, 9.62]]}}, "density": {"method": "The volume that VASP's r²SCAN+rVV10 gave after the learned potential's quench.", "known_error": "It was 4% from the measured density (root mean square) in 45 oxide glasses and dense films.", "g_per_cm3": 2.68}, "thermal_conductivity": {"method": "Calculated by the harmonic theory of Allen and Feldman, in r²SCAN+rVV10 without spin, by our plane-wave PAW DFT code. That relaxed the cell's atoms again at its volume, to 0.003 eV/Å, and found its force constants by perturbation theory, at 500 eV and Γ. They were interpolated to 4×4×4 wavevectors, with the long-ranged forces of the Born charges. A mode's diffusivity sums its couplings to the others by the heat flux, and we gave that sum's delta function a Gaussian's standard deviation of 1.7 meV, which is four spacings of the lower half of the modes. The modes have Bose–Einstein statistics, and the structure is frozen at every temperature. Anharmonicity, the long free paths of sound waves, any electrons' heat and a film's interfaces are left out.", "known_error": "It usually reads low, and it failed its check on films. For about 55 bulk oxide glasses at room temperature, it gave a median 0.8 of the measured value, and 0.65 to 1.1 for eight in ten. About a quarter of those were measured as diffusivities, which we multiplied by our own heat capacities. For 19 oxide and nitride films the median was 0.8 too, but that range was 0.5 to 1.6, and it predicted the changes between one laboratory's films no better than assuming none. In–Zn and In–Ga–Zn oxides read 0.45 to 0.75, and no oxide of Hf or Zr could be checked. Other temperatures are nearly unchecked, and the cold values can be much lower still, as Si₃N₄'s was at 100 K.", "cautions": ["Some of these results are doubtful; see the notes after them."], "at_300_k_w_per_m_k": 1.02, "along_x_y_and_z_at_300_k_w_per_m_k": [1.13, 0.954, 0.99], "by_temperature_w_per_m_k": {"100 K": 0.427, "150 K": 0.647, "200 K": 0.81, "250 K": 0.932, "300 K": 1.02, "400 K": 1.15, "500 K": 1.23, "600 K": 1.28}, "notes_on_the_results": {"cautions": ["In this cell, halving or doubling the Gaussian changes the value at 100 K by 10%."]}}, "dielectric_response": {"method": "Perturbation theory in r²SCAN+rVV10 by our DFT code, on a shifted 2×2×2 mesh, with the ions' part from the harmonic modes at Γ. One soft mode can dominate that part in a cell.", "known_error": "These weren't themselves checked against measurements. In 356 oxide cells both constants were a median 2% above those of a method in VASP, whose static constant erred by about 25% against measured oxides. That one was 1.6 to 1.8 times too high for five of nine films with much La or Zr, and only 0.4 to 0.6 of the four highest measured constants, those of Nb₂O₅, SrTa₂O₆, LaLuO₃ and a bismuth borate.", "electronic_dielectric_constant": 3.02, "static_dielectric_constant": 6.6, "mean_born_charges_e": {"Al": 2.8, "B": 2.1, "Mg": 2.05, "N": -2.17, "O": -1.84, "Si": 3.12}}, "run_times": ["r²SCAN+rVV10 relaxation, perturbation theory with a field and Allen–Feldman sums in our DFT code (97 atoms): 331 s on 16 vCPUs (AMD EPYC)."]}